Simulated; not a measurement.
{"material": "amorphous Si₃₃Ge₃₂S₃₅", "family": "infrared chalcogenide glasses", "design": {"base": "Ge", "second": "Si", "second_percent": 33, "third": "S", "third_percent": 35, "fourth": null, "fourth_percent": 0}, "nominal_atomic_percent": {"Ge": 32.0, "S": 35.0, "Si": 33.0}, "method": "One cell of this glass, which learned potentials quenched from the melt and DFT then relaxed. One cell's values scatter about the glass's. The melts were cooled under a load, which was chosen to bring six trial glasses near their measured densities. So fast a quench leaves more disorder than a real glass has, and the composition may really crystallise or unmix. VASP then calculated the cells in r²SCAN+rVV10 at one k-point, without spin. A cell counts as relaxed if no force is over 0.15 eV/Å. A learned potential proposes how the ions follow a strain or a field, and directions in which it slides are pinned. That can leave one cell's modulus a fifth too high. The moduli are Voigt's averages, an upper bound. Neighbours are counted within 0.4 Å of the sum of their covalent radii but not across four-membered rings, and their means are over the atoms. The mean bond length averages each kind of bond's median. The formation energy is from the elements' crystals and molecules, whose runs had their own cutoff and k-meshes, with no correction. The electrons' responses are plain r²SCAN's. The spectrum is of independent electrons on a finer mesh, with the empty bands raised by HSE06's shift. Tauc's line is fitted where α is 100,000 to 400,000 per cm. The index is at 1550 nm, from that spectrum alone. The index leaves out the defects' absorption, below the Tauc gap or under 0.25 eV in r²SCAN. A nearly gapless cell's index can be a fifth from the others'.", "check_against_measurements": {"summary": "Against measurements on chalcogenide films and glasses, this method's mean error, and its root-mean-square error in a change, were: density 3% low and 4% (32 cases, and 1 with no value); Young's modulus 14% low and 20% (32 cases); index 7% high and 11% (18 cases); dielectric constant κ 4% high and 24% (8 cases, and 2 with no value); Tauc gap 22% low and 29% (27 cases). Over amorphous materials of all sorts, they were 1% high and 2% for 50 bond lengths, and 1% high and 13% for 53 coordination numbers. Between like materials the Tauc gap did no better than predicting no change. There were too few cases to judge dielectric constant κ. No formation energy or thermal conductivity was compared.", "properties": {"density": {"bar": "met", "least_change_taken_as_resolved": "10%"}, "Young's modulus": {"bar": "missed, with an error in a change of 20%, against a bar of 13% and 44% for predicting no change", "least_change_taken_as_resolved": "22%"}, "refractive index": {"bar": "missed, with an error in a change of 11%, against a bar of 3.5% and 22% for predicting no change", "least_change_taken_as_resolved": "13%"}, "mean bond length": {"bar": "missed, with an error in a change of 2.7% among films, against a bar of 2% and 22% for predicting no change", "least_change_taken_as_resolved": "4%"}, "mean coordination number": {"bar": "missed, with an error in a change of 13% (15% among films), against a bar of 10% and 69% for predicting no change", "least_change_taken_as_resolved": "17%"}}, "failed": {"Tauc gap, between like materials": "an error in a change of 29%, against a bar of 9% and 24% for predicting no change"}}, "atoms_in_the_cell": {"Ge": 32, "S": 35, "Si": 33}, "density_g_per_cm3": 3.248, "youngs_modulus_gpa": 62.15, "mean_coordination": 3.28, "mean_bond_length_angstrom": 2.336, "formation_energy_ev_per_atom": -0.148, "static_dielectric_constant": 14.647, "refractive_index": 3.444, "tauc_gap_ev": 0.946, "bulk_modulus_gpa": 40.197, "shear_modulus_gpa": 25.014, "electronic_dielectric_constant": 10.815, "hse06_gap_between_levels_at_gamma_ev": 1.068, "failures": [], "structure_from_the_learned_potential": {"cubic_cell_side_angstrom": 13.093, "positions_angstrom": {"Ge": [[5.382, 9.297, 11.936], [2.909, 9.375, 12.387], [3.562, 2.246, 12.341], [3.833, 12.336, 9.625], [6.027, 1.969, 12.306], [7.321, 3.55, 0.637], [12.802, 11.921, 1.662], [2.755, 9.714, 1.806], [0.445, 9.569, 5.429], [12.361, 12.024, 8.713], [13.055, 2.478, 0.331], [1.867, 3.997, 0.04], [0.385, 5.791, 12.387], [4.763, 11.258, 1.772], [6.782, 7.386, 11.329], [5.945, 11.442, 10.722], [1.825, 3.631, 6.602], [12.793, 8.892, 10.884], [11.886, 10.937, 12.501], [6.107, 12.586, 12.975], [0.223, 4.95, 10.038], [9.499, 12.522, 11.963], [2.133, 3.53, 9.146], [9.686, 2.92, 1.04], [11.961, 7.126, 9.247], [10.636, 8.646, 1.672], [6.873, 7.474, 2.066], [9.444, 0.977, 2.776], [8.017, 11.114, 0.827], [8.342, 11.558, 9.789], [10.946, 5.325, 12.934], [6.743, 5.896, 0.135]], "S": [[12.838, 8.405, 1.426], [3.946, 4.71, 9.931], [5.088, 12.332, 3.758], [6.259, 1.498, 10.041], [6.038, 3.298, 2.504], [2.903, 7.955, 8.438], [7.023, 12.625, 6.387], [1.617, 7.664, 11.487], [6.799, 8.84, 8.205], [3.61, 11.673, 7.427], [4.489, 5.667, 0.245], [10.266, 6.562, 10.871], [1.628, 2.722, 3.51], [1.664, 6.275, 3.131], [0.752, 10.212, 9.222], [11.61, 4.244, 3.439], [0.389, 7.182, 6.097], [3.357, 8.694, 5.101], [1.16, 12.547, 5.059], [9.344, 1.523, 8.197], [3.657, 5.489, 6.504], [9.474, 2.016, 11.989], [10.804, 4.706, 6.75], [11.782, 3.268, 9.814], [0.809, 0.552, 8.263], [9.849, 6.544, 1.443], [9.0, 2.21, 4.706], [8.442, 4.256, 9.923], [3.178, 0.855, 1.03], [8.369, 6.332, 4.857], [12.233, 2.094, 6.201], [6.722, 3.636, 7.224], [6.563, 9.423, 4.996], [3.41, 1.856, 6.464], [5.118, 6.534, 3.439]], "Si": [[6.905, 11.503, 4.522], [8.723, 11.709, 3.06], [7.631, 2.61, 8.887], [6.337, 6.93, 9.029], [9.892, 9.718, 3.736], [11.738, 0.457, 3.088], [8.99, 8.287, 11.181], [10.357, 8.218, 7.609], [2.424, 7.322, 6.454], [11.078, 9.656, 5.818], [10.885, 11.804, 6.733], [0.524, 9.912, 2.784], [11.592, 2.045, 11.529], [12.194, 0.133, 5.326], [9.319, 6.258, 6.78], [6.222, 9.536, 1.072], [9.762, 9.808, 12.838], [7.716, 5.29, 8.188], [12.719, 2.556, 2.685], [2.576, 1.36, 10.306], [4.179, 6.24, 8.519], [4.598, 4.792, 2.177], [2.292, 0.099, 6.78], [1.102, 13.012, 11.43], [8.762, 9.267, 9.074], [1.147, 0.403, 0.562], [11.917, 12.854, 10.937], [3.263, 7.719, 3.179], [8.078, 8.281, 4.008], [2.348, 4.362, 2.365], [10.779, 3.282, 5.146], [8.789, 12.618, 7.648], [2.137, 11.06, 10.76]]}}, "structure_relaxed_by_dft": {"cubic_cell_side_angstrom": 13.076, "positions_angstrom": {"Ge": [[5.315, 9.271, 11.896], [2.782, 9.308, 12.313], [3.576, 2.24, 12.454], [3.886, 12.304, 9.647], [6.059, 1.957, 12.344], [7.322, 3.563, 0.659], [12.704, 11.959, 1.61], [2.723, 9.709, 1.757], [0.526, 9.875, 5.347], [12.406, 12.062, 8.664], [13.054, 2.449, 0.27], [1.873, 4.002, 0.034], [0.337, 5.739, 12.269], [4.727, 11.263, 1.784], [6.807, 7.398, 11.34], [6.009, 11.417, 10.718], [1.909, 3.624, 6.618], [12.502, 8.777, 10.347], [11.999, 10.834, 12.455], [6.149, 12.529, 12.992], [0.187, 4.875, 9.904], [9.477, 12.385, 11.958], [2.169, 3.511, 9.181], [9.689, 2.94, 1.112], [12.483, 7.014, 8.525], [10.589, 8.714, 1.729], [6.879, 7.466, 2.064], [9.348, 0.942, 2.768], [7.956, 11.059, 0.881], [8.444, 11.465, 9.754], [10.893, 5.413, 12.991], [6.703, 5.894, 0.146]], "S": [[12.784, 8.356, 1.62], [3.913, 4.77, 10.041], [5.032, 12.304, 3.792], [6.202, 1.578, 10.042], [5.952, 3.276, 2.489], [3.035, 8.034, 8.454], [6.994, 12.58, 6.426], [1.366, 7.709, 11.391], [6.828, 8.856, 8.257], [3.668, 11.693, 7.435], [4.44, 5.721, 0.256], [10.489, 6.666, 11.016], [1.555, 2.714, 3.481], [1.605, 6.221, 3.288], [0.852, 10.298, 9.015], [11.585, 4.301, 3.416], [0.41, 6.944, 6.362], [3.221, 8.666, 5.097], [1.115, 12.461, 5.074], [9.336, 1.529, 8.211], [3.728, 5.471, 6.592], [9.524, 2.072, 12.034], [10.735, 4.658, 6.711], [11.736, 3.191, 9.677], [0.847, 0.656, 8.223], [9.784, 6.618, 1.571], [8.948, 2.224, 4.694], [8.487, 4.3, 9.965], [3.17, 0.765, 1.123], [8.241, 6.274, 4.862], [12.253, 2.122, 6.104], [6.746, 3.642, 7.267], [6.45, 9.363, 5.024], [3.446, 1.817, 6.323], [5.066, 6.538, 3.433]], "Si": [[6.834, 11.436, 4.572], [8.645, 11.662, 3.12], [7.655, 2.646, 8.942], [6.377, 6.927, 9.052], [9.808, 9.71, 3.8], [11.665, 0.491, 3.047], [9.061, 8.241, 11.214], [10.41, 8.137, 7.514], [2.475, 7.273, 6.554], [11.087, 9.677, 5.798], [10.867, 11.808, 6.744], [0.511, 10.028, 2.757], [11.581, 2.036, 11.435], [12.123, 0.147, 5.292], [9.282, 6.229, 6.731], [6.152, 9.495, 1.069], [9.774, 9.841, 12.8], [7.745, 5.295, 8.214], [12.637, 2.592, 2.625], [2.664, 1.376, 10.382], [4.22, 6.245, 8.609], [4.543, 4.798, 2.168], [2.32, 0.12, 6.787], [1.127, 12.988, 11.384], [8.849, 9.157, 9.067], [1.166, 0.358, 0.54], [11.928, 12.799, 10.898], [3.189, 7.68, 3.182], [8.004, 8.25, 4.058], [2.284, 4.37, 2.379], [10.738, 3.273, 5.084], [8.78, 12.615, 7.651], [2.095, 11.022, 10.695]]}}, "run_times": ["melt and quench on a learned NEP in LAMMPS, and an anneal on PET-MAD-S 1.6, 6 runs (100 atoms): 815 to 875 s each on 4 vCPUs (Intel Xeon).", "r²SCAN+rVV10 relaxation in VASP, 6 runs (100 atoms): 230 to 757 s each on 16 vCPUs (AMD EPYC, Intel Xeon).", "r²SCAN response to a field in VASP, 4 runs (100 atoms): 865 to 2,689 s each on 16 vCPUs (AMD EPYC, Intel Xeon).", "r²SCAN+rVV10 force constants in VASP, 4 runs (100 atoms): 304 to 633 s each on 16 vCPUs (AMD EPYC, Intel Xeon).", "r²SCAN+rVV10 elastic constants in VASP, 6 runs (100 atoms): 510 to 1,136 s each on 16 vCPUs (AMD EPYC, Intel Xeon).", "HSE06 levels in VASP, 4 runs (100 atoms): 85 to 141 s each on 16 vCPUs (AMD EPYC, Intel Xeon).", "r²SCAN optical spectrum in VASP, 4 runs (100 atoms): 322 to 593 s each on 16 vCPUs (AMD EPYC, Intel Xeon)."]}